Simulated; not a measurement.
{"formula": "SrRuAgP", "space_group": "P4/nmm", "property": "electric field gradients and quadrupole couplings", "method": {"name": "r²SCAN", "program": "dft", "known_error": "In our tests on 74 crystals, 83 quadrupole couplings of various elements lay typically 10% from the measured ones, and within 25% four times in five, though small ones can be far off."}, "notes": ["The gradients are for atoms at rest. Vzz is the tensor's principal value of largest size. A coupling is the size of eQVzz/h, for the isotope's tabulated quadrupole moment Q (Stone, IAEA, INDC(NDS)-0833, 2021)."], "caution": "Some of these results are doubtful; see the notes after them.", "values": {"sites": {"Sr": {"Vzz_1e21_V_per_m2": -6.85, "asymmetry": 0.0, "isotope": "87Sr", "quadrupole_coupling_size_MHz": 50.5, "highest_NQR_line_MHz": 8.42}, "Ru": {"Vzz_1e21_V_per_m2": 6.19, "asymmetry": 0.0, "Vzz_axis": "along c", "isotope": "101Ru", "quadrupole_coupling_size_MHz": 68.9, "highest_NQR_line_MHz": 20.7}, "Ag": {"Vzz_1e21_V_per_m2": 12.4, "asymmetry": 0.0}, "P": {"Vzz_1e21_V_per_m2": -1.49, "asymmetry": 0.0}}}, "structure": {"origin_choice": 2, "cell": {"a": 3.999, "c": 10.903}, "sites": [["Sr", "2c", 0.25, 0.25, 0.2499], ["Ru", "2a", 0.75, 0.25, 0], ["Ag", "2b", 0.75, 0.25, 0.5], ["P", "2c", 0.25, 0.25, 0.8923]], "relaxed_in": "r²SCAN", "starting_structure": "a calculated one from the Alexandria database"}, "ground_state": {"method": "r²SCAN", "program": "dft", "energy_above_hull_meV_per_atom": 51, "magnetic_order": "none"}, "notes_on_the_results": {"notes": ["By Löwdin's projections, Ru's d orbitals hold 7.52 electrons, and dxy + dx²−y² − (dxz + dyz)/2 − dz² is −0.24, with z along the axis of Vzz. These counts move charge from anions to cations, so they compare only between sites with like neighbours, and to about 0.03 electron. A positive imbalance makes Vzz more positive, but uneven p orbitals, which aren't counted, often outweigh it.", "At Sr, Ag and P, a coarser mesh of k-points may change the gradient by up to a quarter, or by 0.04 × 10²¹ V/m² where it is small."]}, "run_times": {"this_property": ["r²SCAN single point with electric field gradients (8 atoms, 2,250 k-points): 14 s on 16 vCPUs (AMD EPYC).", "r²SCAN single point with electric field gradients (8 atoms, 1,024 k-points): 16 s on 4 vCPUs (AMD EPYC).", "r²SCAN single point (8 atoms, 486 k-points): 18 s on 4 vCPUs (AMD EPYC).", "Together these used 6.0 vCPU-minutes."]}}